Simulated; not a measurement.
{"formula": "SrCa2Te3", "space_group": "Immm", "property": "point defect", "of": {"defect": "interstitial Te"}, "method": {"name": "HSE06 supercell at one k-point, with the atoms held where r²SCAN+rVV10 left them after a search in PBEsol, and corrected for its size", "program": "VASP 6.6.1, with our DFT code for the band gap and the permittivities, and pydefect 0.10.1 for the correction"}, "notes": ["Charges from +2 to −2 were calculated, in a supercell of 48 atoms whose images lie 11.2 Å apart. There, at one mean-value k-point, away from Γ, VASP relaxed 16 defect structures with PBEsol, and then, with r²SCAN+rVV10, the best at each charge that the defect held. A relaxation stops, often at its first step in the second functional, once it is predicted to gain under 4 meV more in the first or 8 meV in the second, and that gain is counted. One that runs out of steps may have up to 50 meV left. The size correction (after Kumagai and Oba) uses a static permittivity of 11.0 to 11.6 by axis.", "Each charge's spin was chosen at a k-point that splits degenerate levels, and in PBEsol unless another came close there, so a higher one may be the true one. Only its likeliest places were calculated, so a lower one may have been missed. Only the nearest neighbours are listed, so longer bonds may be left out.", "The remaining notes are on the crystal's structure and ground state.", "The gap in r²SCAN+rVV10 is typically 20 to 30% too narrow, by our tests.", "With spin–orbit coupling a gap in r²SCAN+rVV10 is usually too narrow, so it needn't be nearer the real one than the gap without."], "caution": "Some of these results are doubtful; see the notes after them.", "structure": {"cell": {"a": 4.561, "b": 6.472, "c": 13.688}, "sites": [["Sr", "2a", 0, 0, 0], ["Ca", "4i", 0, 0, 0.3345], ["Te", "2d", 0.5, 0, 0.5], ["Te", "4j", 0.5, 0, 0.1738]], "relaxed_in": "r²SCAN+rVV10", "starting_structure": "a calculated one from the Alexandria database"}, "values": {"host_band_gap_eV": 2.33, "stable_charges": [1, 0], "transition_levels": [{"charges": "+1/0", "above_valence_band_eV": 0.03, "below_conduction_band_eV": 2.3}]}, "ground_state": {"method": "r²SCAN+rVV10", "program": "our DFT code", "energy_above_hull_meV_per_atom": 11, "magnetic_order": "none"}, "notes_on_the_results": {"notes": ["VASP then ran HSE06 on four of the defect's structures and on the perfect cell, with the atoms held. Those are the states that were stable in r²SCAN or might become so, and the hybrid hasn't tested any other charge. The valence-band top is the perfect cell's highest level, moved by r²SCAN's step from its k-point to the true top, and the gap of 2.3 eV is HSE06's by our DFT code. These values leave out spin–orbit coupling, which narrows the ground state's gap by 0.27 eV.", "As the Fermi level rises through the gap, the defect's charge goes from +1 to 0. (+1/0) lies 0.03 eV above the valence-band top and 2.30 eV below the conduction-band bottom. No negative state was found to be stable in the gap (though the crossing (0/−1) lies only 0.43 eV inside the conduction band).", "Counting from the valence-band top, the study from r²SCAN+rVV10's energies, in the same gap, has (+1/0) at 0.11 eV.", "At a charge of 0, it has 2 Te at 2.73 to 3.32 Å and 2 Ca at 2.90 Å, and one Te atom has moved 1.4 Å away from it. At a charge of +1, with one unpaired electron and 57% of the atoms' spin on two Te, it has 1 Te at 2.71 Å and 2 Ca at 2.93 Å, and one Te atom has moved 1.4 Å away from it.", "The level (+1/0) lies so near the valence-band top that the charge +1 may not be stable."], "on_the_method": {"known_error": "This sort of defect wasn't checked systematically, but donors' levels deeper than 0.1 eV were 0.3 eV from measured ones on average, and anion vacancies' 0.5 eV."}}, "run_times": {"this_property": ["Our DFT code, r²SCAN single point, 2 runs (6 atoms): 6 s (48 k-points) and 11 s (192 k-points) on 4 vCPUs (AMD EPYC).", "Our DFT code, r²SCAN single point with band energies, 3 runs (6 atoms, 48 k-points): from 11 s (bands at 18 k-points) to 15 s (bands at 38 k-points) on 4 vCPUs (AMD EPYC), summing to 39 s.", "Our DFT code, HSE06 single point with band energies (6 atoms, 48 k-points, bands at 2 k-points): 47 s on 16 vCPUs (Intel Xeon).", "Our DFT code, r²SCAN single point with band energies (6 atoms, 135 k-points, bands at 4 k-points): 7 s on 4 vCPUs (Intel Xeon).", "Our DFT code, r²SCAN DFPT Γ-point phonons, permittivity and Born charges with their ground state (6 atoms, 72 k-points, further k-points of its own for the field's response): 32 s on 16 vCPUs (Intel Xeon).", "pydefect, finite-size charge corrections, 18 runs: 1 to 3 s each on 4 vCPUs (AMD EPYC), summing to 44 s.", "Its runs, timed or not, include those on the perfect crystal, and the semilocal search for the defect's structures."]}}